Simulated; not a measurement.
{"formula": "C9H14Br2N4", "space_group": "P2_1/m", "property": "Bader charges", "method": {"name": "r²SCAN+rVV10, with Bader's analysis of the density", "program": "our DFT code", "known_error": "In our tests on over 100 crystals, our DFT code's and VASP's mean charges of an element differed by 0.01 e in the median, and by about 0.3 e at most, in perchlorates, where our DFT code's match a calculation with all the electrons."}, "notes": ["Sites are numbered by element in the order of the structure's list, and are given only where an element's atoms differ by 0.05 e or more.", "A Bader charge is not an oxidation state: in a salt it's usually smaller, and in an alloy it also counts how the atoms share the space.", "Our own script averages the atoms' charges, and gives any maximum of the density on a bond between two like atoms of a non-metal or metalloid to those atoms.", "The remaining notes are on the crystal's structure and ground state.", "In a crystal of molecules, the gap in r²SCAN+rVV10 was typically 35 to 45% narrower than by G₀W₀ in our tests."], "values": {"mean_charges_e": {"C": 0.55, "H": 0.14, "N": -1.34, "Br": -0.76}, "charges_of_unlike_sites_e": {"C1": 0.67, "C2": 0.39, "C3": 0.29, "C4": 1.09, "C5": 0.36, "H1": 0.14, "H2": 0.16, "H3": 0.19, "H4": 0.1, "H5": 0.06, "H6": 0.21, "H7": 0.18, "H8": 0.1}, "mean_basin_volumes_Å3": {"C": 9.5, "H": 5.7, "N": 11.1, "Br": 42.2}}, "structure": {"cell": {"a": 4.583, "b": 11.171, "c": 11.652, "beta": 94.57}, "sites": [["C", "2e", 0.1581, 0.25, 0.1645], ["C", "4f", 0.335, 0.504, 0.8333], ["C", "4f", 0.3307, 0.0847, 0.6351], ["C", "4f", 0.3644, 0.083, 0.2846], ["C", "4f", 0.4759, 0.5965, 0.8897], ["H", "2e", -0.0124, 0.25, 0.2247], ["H", "2e", 0.0663, 0.25, 0.0748], ["H", "4f", 0.1761, 0.0603, 0.8592], ["H", "4f", 0.1803, 0.1468, 0.6714], ["H", "4f", 0.2144, 0.0326, 0.5667], ["H", "4f", 0.2471, 0.1042, 0.3589], ["H", "4f", 0.4563, 0.6334, 0.9746], ["H", "4f", 0.4885, 0.6337, 0.3983], ["N", "4f", 0.3356, 0.1435, 0.1851], ["N", "4f", 0.4392, 0.0027, 0.726], ["Br", "2e", 0.8393, 0.25, 0.8646], ["Br", "2e", 0.8461, 0.25, 0.4376]], "relaxed_in": "r²SCAN+rVV10", "starting_structure": "a measured one from the Crystallography Open Database"}, "ground_state": {"method": "r²SCAN+rVV10", "program": "our DFT code", "energy_above_hull_meV_per_atom": 217, "magnetic_order": "none"}, "notes_on_the_results": {"notes": ["The remaining notes are on the crystal's structure and ground state.", "Its volume ends 7% smaller than in the measured structure from which it began. The calculation leaves out thermal and zero-point expansion."]}, "run_times": {"this_property": ["Our DFT code, r²SCAN+rVV10 single point with Bader charges (58 atoms, 72 k-points): 25 s on 16 vCPUs (AMD EPYC)."]}}